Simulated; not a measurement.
{"formula": "Cu2CdGeTe2Se2", "space_group": "C2", "property": "infrared spectrum", "method": {"name": "r²SCAN+rVV10, from the harmonic vibrations at Γ and the Born charges, with the response to a field in r²SCAN", "program": "dft", "known_error": "In our tests of r²SCAN on 200 measured infrared and Raman lines of 41 crystals, half of the frequencies were within 1.6% and nine in ten within 7%, soft ones worst, but no intensity was compared with a measurement."}, "notes": ["By symmetry, the optical modes are 10A + 11B, seen in both Raman and infrared spectra.", "Only a few kinds of bond are examined in naming a mode's motion, so it may also stretch others.", "The lines are at their harmonic, transverse frequencies. Stability away from Γ wasn't calculated. Intensities are areas, averaged over directions and for a mole of the formula as it's written. A relative one has the largest as 100. Brackets give the direction of the field that is absorbed. Only the main shares of the kinetic energy are given.", "The remaining notes are on the crystal's structure and ground state.", "The ground state's two gaps alone don't show whether spin–orbit coupling has inverted the bands.", "r²SCAN+rVV10 puts Cu's and Ag's filled d levels too high, so such a compound's gap is typically 0.6 to 1.1 eV too narrow, and can close."], "caution": "Some of these results are doubtful; see the notes after them.", "values": {"infrared_active_lines": 21, "strongest_line_cm-1": null}, "structure": {"cell": {"a": 12.835, "b": 5.953, "c": 5.943, "beta": 116.65}, "sites": [["Cu", "4c", 0.2498, 0, 0.2764], ["Cd", "2a", 0, 0.4912, 0], ["Ge", "2b", 0, 0.0285, 0.5], ["Te", "4c", 0.1401, 0.7749, 0.8708], ["Se", "4c", 0.1336, 0.2421, 0.3976]], "relaxed_in": "r²SCAN+rVV10", "starting_structure": "a calculated one from the Open Quantum Materials Database"}, "ground_state": {"method": "r²SCAN+rVV10", "program": "dft", "energy_above_hull_meV_per_atom": 21, "magnetic_order": "none"}, "notes_on_the_results": {"notes": ["In r²SCAN+rVV10 the least direct gap is only 0.18 eV, under our limit of 0.3 eV, below which the response to a field may not be converged. So the spectrum's numbers are only as calculated, and none but the number of lines counts as a value.", "The second strongest line, at 231 cm⁻¹, is 82% as strong as the strongest, so a small error could make them change places.", "The Born charges, as means over directions and each element's atoms, are 0.90 for Cu, 2.45 for Cd, 2.44 for Ge, −1.34 for Te and −2.01 for Se. A line's dipole needn't follow from the mean Born charges, since their principal values run from −2.16 to −0.66 for Te and from −2.81 to −1.27 for Se.", "The highest longitudinal wave lies at 257 cm⁻¹.", "Spin–orbit coupling may invert the bands, and these values, which leave it out, could then be far off."]}, "run_times": {"this_property": ["r²SCAN+rVV10 finite-difference Γ-point phonons with their ground state (8 atoms, 200 k-points): 3.0 min on 16 vCPUs (AMD EPYC).", "r²SCAN DFPT permittivity and Born charges with their ground state (8 atoms, 200 k-points, 9×9×9 k-mesh for the density and further k-points of its own for the field's response): 2.4 min on 16 vCPUs (AMD EPYC).", "Together these used 86 vCPU-minutes."]}}